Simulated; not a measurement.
{"formula": "Cs2Li2TiTe4", "space_group": "C222", "property": "spin–orbit splittings at the band edges", "method": {"name": "r²SCAN with spin–orbit coupling", "program": "dft", "known_error": "In our tests on 11 semiconductors with no atom heavier than tellurium, r²SCAN's split-off energies were typically 5% under the measured ones (in Carrier and Wei, arXiv:cond-mat/0403409), while its gaps are usually too narrow, and its spin splittings have had only one test against measurement (Sakano et al., arXiv:1205.3005)."}, "notes": ["The bands, and so the gap, were made self-consistent with spin–orbit coupling, with no atom moved.", "Coordinates of k are in the reciprocal axes of the conventional cell.", "The remaining notes are on the crystal's structure and ground state.", "The gap in r²SCAN+rVV10 is typically 20 to 30% too narrow, by our tests."], "structure": {"cell": {"a": 6.633, "b": 14.724, "c": 6.613}, "sites": [["Cs", "4k", 0.25, 0.25, 0.2655], ["Li", "2a", 0, 0, 0], ["Li", "2c", 0.5, 0, 0.5], ["Ti", "2b", 0, 0.5, 0], ["Te", "8l", 0.2311, 0.4, 0.7706]], "relaxed_in": "r²SCAN+rVV10", "starting_structure": "a calculated one, made by putting other elements into a structure from the Materials Project or the Crystallography Open Database and relaxing it with the learned potential PET-OMat"}, "values": {"r²SCAN_gap_without_the_coupling_eV": 1.44, "r²SCAN_gap_with_the_coupling_eV": 1.41, "valence_top_at": "zone-boundary point k = (0, 0, 0.5)", "conduction_bottom_at": "Γ", "valence_spin_splitting_meV": 0, "valence_spin_splitting_coefficient_α_eV_Å": 0.13, "conduction_spin_splitting_meV": 0, "conduction_spin_splitting_coefficient_α_eV_Å": "under 0.05"}, "ground_state": {"method": "r²SCAN+rVV10", "program": "dft", "energy_above_hull_meV_per_atom": 0, "magnetic_order": "none"}, "notes_on_the_results": {"notes": ["Without the coupling, neither edge is a threefold level that lies clear of the other bands, so no split-off energy is given.", "Spins at the valence edge: the band's two branches lie within 1 meV of each other. Near the zone-boundary point k = (0, 0, 0.5) they part by 2αk, with a linear coefficient α of 0.13 eV Å along [0 0 1], 0.08 along [1 0 0], and 0.05 at right angles to both. The spins point towards the point or away from it, in a radial pattern. Their component along any one axis makes up at most 66% of their squared length, with each direction of k weighted by its splitting squared. Rashba's pattern makes up 0% of the spins' squared length, with the same weights.", "Spins at the conduction edge: the band's two branches lie within 1 meV of each other. Near Γ they have no splitting that is linear in k, or one with a coefficient under 0.05 eV Å. The fit gives about 0.019, which is too small to be resolved here."]}, "run_times": {"this_property": ["r²SCAN single point, 2 runs (9 atoms): 19 s (36 k-points) and 39 s (128 k-points) on 4 vCPUs (Intel Xeon).", "r²SCAN single point with band energies, 3 runs (9 atoms, 36 k-points): from 20 s (bands at 7 k-points) to 47 s (bands at 63 k-points) on 4 vCPUs (Intel Xeon), summing to 88 s.", "r²SCAN+SOC single point with band energies (9 atoms, 36 k-points, with a search for the band edges over many further k-points): 34 s on 16 vCPUs (AMD EPYC).", "Together these used 19 vCPU-minutes."]}}